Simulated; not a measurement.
{"material": "amorphous Ge₂₁In₂₀P₁₂Se₄₇", "nominal_atomic_percent": {"Ge": 21.0, "In": 20.0, "P": 12.0, "Se": 47.0}, "how_its_cells_were_made": "A learned potential (a NEP) cooled 6 melts of about 100 atoms (starting temperature 1200 K) at 0.7 K/ps, under 0.3 GPa, and another, PET-MAD, annealed them. VASP, in r²SCAN+rVV10 without spin, then relaxed each glass's atoms and volume at 0 K. The melts were cooled under a load, which was chosen to bring six trial glasses near their measured densities. So fast a quench leaves more disorder than a real glass has, and the composition may really crystallise or unmix.", "cell": "Number 3 of 6. One cell's values scatter about the glass's.", "atoms_in_the_cell": {"Ge": 21, "In": 20, "P": 12, "Se": 47}, "structure": {"method": "A learned potential's quench, last relaxed in r²SCAN+rVV10 by our DFT code.", "cubic_cell_side_angstrom": 13.82, "positions_angstrom": {"Ge": [[13.6, 6.71, 7.91], [11.46, 7.93, 7.73], [1.34, 2.0, 2.43], [4.84, 7.49, 11.27], [2.59, 3.14, 6.93], [9.63, 13.81, 10.87], [0.3, 12.26, 3.35], [10.55, 5.81, 6.71], [12.21, 0.47, 8.43], [1.77, 9.19, 12.07], [10.5, 13.06, 4.43], [10.35, 8.88, 9.71], [1.15, 13.0, 12.95], [3.74, 0.07, 8.65], [2.26, 11.85, 6.38], [11.75, 5.06, 0.68], [12.01, 9.24, 0.19], [8.27, 12.59, 1.96], [8.81, 12.75, 13.28], [3.81, 3.0, 1.84], [2.88, 0.5, 6.23]], "In": [[6.89, 0.84, 6.88], [5.1, 6.43, 1.13], [12.74, 9.1, 4.53], [7.72, 10.0, 11.19], [0.86, 3.03, 10.41], [8.89, 6.38, 2.26], [7.22, 3.1, 2.52], [12.95, 4.36, 6.17], [4.44, 13.23, 1.15], [6.71, 5.93, 4.96], [6.12, 8.71, 7.46], [2.61, 6.6, 4.96], [6.23, 0.49, 10.94], [9.63, 4.92, 11.82], [4.78, 4.04, 9.38], [12.3, 1.98, 13.57], [8.86, 2.95, 8.73], [1.4, 6.15, 1.2], [8.97, 8.99, 4.99], [5.45, 11.61, 4.65]], "P": [[2.83, 12.16, 10.01], [11.61, 13.36, 0.52], [12.72, 1.84, 2.71], [1.16, 13.46, 10.62], [12.92, 11.89, 13.4], [13.8, 8.95, 10.43], [13.8, 10.48, 8.83], [2.12, 10.71, 8.47], [12.23, 13.55, 2.62], [13.25, 12.38, 9.85], [11.79, 11.78, 11.46], [11.95, 9.54, 11.39]], "Se": [[2.31, 13.64, 3.14], [1.24, 1.42, 13.73], [5.11, 0.39, 5.03], [4.65, 6.68, 6.56], [5.38, 8.51, 13.32], [5.05, 4.05, 3.78], [10.42, 6.99, 0.15], [6.09, 5.5, 11.02], [8.5, 0.57, 3.52], [2.46, 4.89, 8.66], [13.75, 12.14, 5.7], [3.27, 4.69, 0.05], [0.18, 7.73, 13.35], [8.83, 4.41, 4.14], [7.29, 10.76, 6.24], [6.54, 3.43, 7.49], [11.13, 9.97, 6.43], [2.92, 11.63, 13.64], [10.17, 3.28, 0.81], [10.85, 7.38, 3.95], [13.24, 5.18, 2.56], [8.68, 7.54, 10.63], [11.8, 2.3, 4.68], [9.26, 10.94, 9.22], [5.38, 9.45, 9.86], [6.12, 11.39, 2.12], [10.77, 4.61, 8.93], [11.72, 1.43, 10.78], [7.01, 7.96, 3.19], [6.0, 12.95, 8.66], [9.79, 11.03, 3.01], [9.41, 0.78, 7.38], [1.57, 4.17, 4.89], [13.04, 4.41, 12.62], [0.25, 10.05, 2.5], [3.13, 7.59, 2.6], [9.22, 10.37, 13.34], [5.77, 1.6, 0.66], [8.14, 7.13, 6.91], [7.25, 5.01, 0.61], [2.58, 7.16, 10.9], [6.45, 12.26, 12.46], [3.27, 10.31, 4.88], [8.15, 2.19, 11.21], [0.25, 2.18, 7.75], [0.81, 8.12, 6.14], [3.93, 1.72, 10.56]]}}, "density": {"method": "The volume that VASP's r²SCAN+rVV10 gave after the learned potential's quench.", "known_error": "It was about 4% under the measured density in 32 chalcogenide glasses and films.", "g_per_cm3": 4.97}, "thermal_conductivity": {"method": "Calculated by the harmonic theory of Allen and Feldman, in r²SCAN+rVV10 without spin, by our plane-wave PAW DFT code. That relaxed the cell's atoms again at its volume, to 0.003 eV/Å, and found its force constants by perturbation theory, at 300 eV and Γ. They were interpolated to 4×4×4 wavevectors, with the long-ranged forces of the Born charges. A mode's diffusivity sums its couplings to the others by the heat flux, and we gave that sum's delta function a Gaussian's standard deviation of 0.44 meV, which is four spacings of the lower half of the modes. The modes have Bose–Einstein statistics, and the structure is frozen at every temperature. Anharmonicity, the long free paths of sound waves, any electrons' heat and a film's interfaces are left out.", "known_error": "It usually reads low, and it failed its check on changes. For about 35 chalcogenide glasses and films at room temperature, it gave a median of about 0.75 of the measured value, and 0.6 to 1.15 for eight in ten. Most bulk selenides read about 0.7, as did Ge₂Sb₂Te₅, the best-measured film, while one laboratory's films and two Te-rich glasses mostly read high. It followed the changes among bulk Ge–Ga–Se glasses, but among like tellurides it did worse than assuming none. Other temperatures are unchecked, and many such glasses soften or crystallise below 600 K.", "at_300_k_w_per_m_k": 0.206, "along_x_y_and_z_at_300_k_w_per_m_k": [0.238, 0.188, 0.19], "by_temperature_w_per_m_k": {"100 K": 0.18, "150 K": 0.195, "200 K": 0.201, "250 K": 0.204, "300 K": 0.206, "400 K": 0.207, "500 K": 0.208, "600 K": 0.209}}, "dielectric_response": {"method": "Perturbation theory in r²SCAN+rVV10 by our DFT code, on one shifted k-point, with the ions' part from the harmonic modes at Γ. One soft mode can dominate that part in a cell.", "known_error": "These weren't checked against measurements, and defect levels in a quenched cell's gap can inflate them. In 99 chalcogenide cells the electronic constant was a median 6% above that of a method in VASP, and the static one 9%. In this cell, the program warned that the k-points may be too few for this response.", "electronic_dielectric_constant": 11.7, "static_dielectric_constant": 26.2, "mean_born_charges_e": {"Ge": 2.06, "In": 3.15, "P": -0.36, "Se": -2.17}}, "run_times": ["r²SCAN+rVV10 relaxation, perturbation theory with a field and Allen–Feldman sums in our DFT code (100 atoms): 911 s on 16 vCPUs (AMD EPYC)."]}